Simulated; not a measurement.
{"formula": "Sr2Sb2O2S3", "space_group": "C2/m", "property": "Seebeck coefficient against doping and temperature", "of": {"carriers": "holes"}, "method": {"name": "Boltzmann equation at a constant relaxation time, on r²SCAN's bands with spin–orbit coupling", "program": "The DFT code and BoltzTraP2 26.3.1", "known_error": "In our only tests with gaps over 1 eV in r²SCAN, on three oxides and TiCoSb, whose gaps reach 2.2 eV, it fell short of all 14 measured coefficients, typically by a third."}, "notes": ["BoltzTraP2 interpolated the bands from 502 k-points that symmetry leaves distinct, and misses further points near the edges by about 1 meV.", "Each mass is that of one parabolic band with as many holes and the same conductivity or Seebeck coefficient.", "The values without an axis are for grains of all orientations side by side. In so low a symmetry the axes are the conductivity's principal ones, which are found anew at each doping and temperature.", "While one sign of carrier conducts, the coefficient depends on how the relaxation time changes with energy, and not on its length. The second set of values has scattering in proportion to the density of states, which in doped crystals missed measurements by more, nearly always falling short, and sometimes had the wrong sign.", "Doping only moves the Fermi level in the static crystal's bands, which is crude at 10²¹ per cm³. Phonon drag and polarons are left out, and whether the crystal can be so doped or so heated isn't calculated.", "The remaining notes are on the crystal's structure and ground state.", "The gap in r²SCAN is typically 20 to 30% too narrow, by our tests."], "caution": "Some of these results are doubtful; see the notes after them.", "structure": {"cell": {"a": 13.006, "b": 3.904, "c": 9.479, "beta": 124.6}, "sites": [["Sr", "4i", 0.0933, 0, 0.3881], ["Sb", "4i", 0.3079, 0, 0.8576], ["O", "4i", 0.3151, 0, 0.6581], ["S", "2a", 0, 0, 0], ["S", "4i", 0.3661, 0, 0.2988]], "relaxed_in": "r²SCAN", "starting_structure": "a calculated one, made by putting other elements into a structure from the Materials Project or the Crystallography Open Database and relaxing it with the learned potential PET-OMat"}, "values": {"net_doping_per_cm3": [1e+18, 1e+19, 1e+20, 1e+21], "seebeck_coefficient_microvolt_per_K": {"300 K": [468, 273, 106, 43], "600 K": [569, 373, 192, 78], "900 K": [636, 441, 253, 103]}, "seebeck_coefficient_with_scattering_by_density_of_states_microvolt_per_K": {"300 K": [419, 227, 69, 12], "600 K": [504, 308, 125, 30], "900 K": [557, 361, 172, 49]}, "seebeck_coefficient_by_axis_microvolt_per_K": {"best conducting": {"300 K": [461, 266, 100, 43], "600 K": [560, 364, 184, 77], "900 K": [630, 433, 246, 103]}, "second": {"300 K": [486, 290, 120, 44], "600 K": [589, 392, 207, 79], "900 K": [649, 456, 265, 105]}, "third": {"300 K": [459, 264, 99, 35], "600 K": [558, 362, 182, 72], "900 K": [627, 430, 243, 99]}}, "conductivity_over_relaxation_time_1e18_per_ohm_m_s": {"300 K": [0.051, 0.51, 5.1, 46], "600 K": [0.05, 0.5, 5.0, 44], "900 K": [0.048, 0.48, 4.8, 42]}, "conductivity_over_relaxation_time_by_axis_1e18_per_ohm_m_s": {"best conducting": {"300 K": [0.1, 1.0, 9.5, 77], "600 K": [0.094, 0.94, 9.0, 75], "900 K": [0.087, 0.87, 8.4, 71]}, "second": {"300 K": [0.041, 0.42, 4.8, 54], "600 K": [0.047, 0.48, 5.0, 52], "900 K": [0.05, 0.5, 5.1, 49]}, "third": {"300 K": [0.01, 0.1, 0.92, 7.3], "600 K": [0.0092, 0.091, 0.86, 7.0], "900 K": [0.0084, 0.083, 0.8, 6.6]}}, "undoped_seebeck_coefficient_microvolt_per_K": {"600 K": -79, "900 K": -4}, "undoped_seebeck_coefficient_with_scattering_by_density_of_states_microvolt_per_K": {"600 K": 96, "900 K": 137}, "undoped_seebeck_coefficient_by_axis_microvolt_per_K": {"best conducting": {"600 K": -634, "900 K": -385}, "second": {"600 K": 665, "900 K": 526}, "third": {"600 K": 538, "900 K": 456}}, "undoped_conductivity_over_relaxation_time_1e18_per_ohm_m_s": {"600 K": 2.4e-05, "900 K": 0.0031}, "undoped_conductivity_over_relaxation_time_by_axis_1e18_per_ohm_m_s": {"best conducting": {"600 K": 4.1e-05, "900 K": 0.0054}, "second": {"600 K": 2.8e-05, "900 K": 0.0036}, "third": {"600 K": 3e-06, "900 K": 0.00036}}, "undoped_carriers_of_each_sign_per_cm3": {"600 K": 240000000000000.0, "900 K": 3.3e+16}, "fermi_level_below_the_valence_band_top_eV": {"300 K": [-0.08, -0.01, 0.09, 0.34], "600 K": [-0.21, -0.09, 0.06, 0.32], "900 K": [-0.37, -0.19, 0.01, 0.3]}, "conductivity_mass_in_electron_masses": {"300 K": [0.55, 0.55, 0.56, 0.61], "600 K": [0.56, 0.56, 0.57, 0.63], "900 K": [0.58, 0.58, 0.59, 0.67]}, "seebeck_mass_in_electron_masses": {"300 K": [0.82, 0.82, 0.84, 1.4], "600 K": [0.9, 0.91, 0.96, 1.3], "900 K": [1.0, 1.0, 1.1, 1.2]}, "highest_power_factor_over_relaxation_time_1e10_W_per_m_K2_s": {"300 K": 8.7, "600 K": 28, "900 K": 48}, "doping_at_that_power_factor_per_cm3": {"300 K": 7e+20, "600 K": 7e+20, "900 K": 7e+20}, "seebeck_coefficient_at_that_power_factor_microvolt_per_K": {"300 K": 50, "600 K": 93, "900 K": 128}, "with_a_coefficient_of_at_least_100_microvolt_per_K": {"highest_power_factor_over_relaxation_time_1e10_W_per_m_K2_s": {"300 K": 5.8, "600 K": 28}, "doping_at_that_power_factor_per_cm3": {"300 K": 7e+19, "600 K": 6e+20}, "seebeck_coefficient_at_that_power_factor_microvolt_per_K": {"300 K": 126, "600 K": 101}}, "gap_of_these_bands_eV": 1.29}, "ground_state": {"method": "r²SCAN", "program": "dft", "energy_above_hull_meV_per_atom": 5, "magnetic_order": "none"}, "notes_on_the_results": {"notes": ["The bands have a gap of 1.29 eV, against a gap of 1.34 eV without spin–orbit coupling.", "Within 0.3 eV of their top, the valence bands have maxima at the zone-boundary point k = (1, 0, 0) (one valley) and at a point near k = (0, 0.24, 0.5) (2 valleys, 0.19 eV lower). Here k is in the reciprocal axes of the conventional cell. Valleys with a barrier of under 15 meV between them count as one.", "The undoped values hang on the gap, and the coefficient above all on the assumption that electrons and holes have the same relaxation time. At 600 and 900 K the two sets disagree even in its sign, so the bands alone don't settle it. At 600 and 900 K they hold only for a perfect crystal, since a real one's defects can outnumber so few carriers. At 600 K the coefficient can be tens of μV/K off, since the sums count no state over 18 kT from the Fermi level. At 300 K the gap is too wide for the sums to give them.", "The highest power factor is sought among the dopings of 10¹⁷ to 10²¹ per cm³ that give the coefficient the carriers' own sign, and leave the Fermi level within 0.5 eV of the gap. At 300 and 600 K its coefficient is under 100 μV/K in size, so the carriers' own conduction of heat would leave a poor thermoelectric."]}, "run_times": {"this_property": ["r²SCAN+SOC single point with band energies, 3 runs (9 atoms, 48 k-points): from 14 s (bands at 58 k-points) to 33 s (bands at 208 k-points) on 16 vCPUs (AMD EPYC), summing to 78 s.", "BoltzTraP2, band interpolation and Boltzmann transport (9 atoms, 5 bands, 502 irreducible k-points): 5 s on 4 vCPUs (AMD EPYC).", "BoltzTraP2, band interpolation and search for valleys (9 atoms, 5 bands, 502 irreducible k-points): 5 s on 4 vCPUs (AMD EPYC).", "Together these used 21 vCPU-minutes."]}}